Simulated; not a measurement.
{"formula": "GaP", "space_group": "P6_3mc", "property": "surface energy and band edges", "of": {"face": "(2 1 -3 0)", "termination": "GaP, with GaP at 0.42 Å beneath it as cut"}, "method": {"name": "r²SCAN on a slab, with HSE06 for the band edges that are marked so", "program": "dft", "known_error": "In our tests on ten faces, ionisation energies were on average 0.4 eV off in HSE06 and 0.8 in r²SCAN, and up to 1.1 and 1.7 too low (MgO), and seven faces' affinities 0.3 and 0.4 eV off on average, and up to 0.9 and 1.2; the surface energy is untested."}, "notes": ["The band edges are the crystal's own, and leave out the face's states in the gap.", "The cut breaks 9.3 Ga–P (2.36 Å) bonds per nm², for the two new faces together.", "The slab is bare and stoichiometric. A learned potential (PET-OMat) chose its cut and starting positions, from which r²SCAN relaxed it, with its middle held. A reconstruction may have been missed.", "The remaining notes are on the crystal's structure and ground state.", "The gap in r²SCAN is typically 20 to 30% too narrow, by our tests."], "structure": {"cell": {"a": 3.844, "c": 6.334}, "sites": [["Ga", "2b", "1/3", "2/3", 0], ["P", "2b", "1/3", "2/3", 0.3739]], "relaxed_in": "r²SCAN", "starting_structure": "a calculated one from the Open Quantum Materials Database", "slab": {"atoms": 52, "thickness_A": 16.4, "surface_cell": {"a": 6.33, "b": 10.17, "gamma": 90.0}}}, "values": {"surface_energy_J_per_m2": 0.81, "ionisation_energy_eV": 5.34, "electron_affinity_eV": 3.61, "ionisation_energy_hse06_eV": 5.57, "electron_affinity_hse06_eV": 3.41, "gap_at_face_eV": 1.58, "empty_surface_states_below_conduction_bottom_eV": 0.15, "tensile_surface_stress_averaged_over_directions_N_per_m": 0.4, "outer_atoms_move_out_from_slab_middle_A": {"Ga": -0.48, "P": 0.16}}, "measured": ["Measured on GaP (cubic, F-43m): electron affinity 4 eV.", "Measured on GaP (F-43m): electron affinity 3.8 eV.", "Measured on GaP (F-43m): ionisation energy 6.01 eV.", "Measured on GaP (F-43m): ionisation energy 6 eV (approximate).", "Measured on GaP (F-43m): ionisation energy 6.05 eV.", "Measured on GaP (zinc-blende, F-43m): surface energy 1.9 J/m² ((110) face).", "Measured on GaP (F-43m): surface energy 2 J/m² (single crystal, (111) face, indentation bend fracture)."], "ground_state": {"method": "r²SCAN", "program": "dft", "energy_above_hull_meV_per_atom": 10, "magnetic_order": "none"}, "notes_on_the_results": {"notes": ["The remaining notes are on the crystal's structure and ground state.", "The crystal lies 10 meV per atom above another structure of this formula, a measured one (COD 9008846) in space group F-43m."]}, "run_times": {"this_property": ["The learned potential PET-OMat, first guess at the structure, which DFT may not use (4 atoms): 7 s on 4 vCPUs (Intel Xeon).", "The learned potential PET-OMat, screening and relaxations of candidate slabs, 3 runs (at most 128 atoms): from 23 s (1 face) to 2.8 min (12 faces) on 16 vCPUs, summing to 4.0 min.", "r²SCAN relaxation in a fixed cell, 2 runs (cell with vacuum, 4 steps): 17 s (20 atoms, 15 k-points) and 56 s (36 atoms, 6 k-points) on 4 vCPUs (Intel Xeon).", "r²SCAN relaxation in a fixed cell, 4 runs (cell with vacuum): from 14 s (28 atoms, 9 k-points, 4 steps) to 26 s (52 atoms, 6 k-points, 4 steps) on 16 vCPUs (AMD EPYC), summing to 78 s.", "r²SCAN single point, 10 runs: from 4 s (4 atoms, 160 k-points) to 42 s (36 atoms, 8 k-points, cell with vacuum) on 4 vCPUs, summing to 3.6 min.", "r²SCAN single point, 2 runs (cell with vacuum): 21 s (40 atoms, 16 k-points) and 23 s (52 atoms, 8 k-points) on 16 vCPUs (AMD EPYC).", "r²SCAN single point with band energies, 3 runs (cell with vacuum): from 34 s (28 atoms, 24 k-points, bands at 26 k-points) to 45 s (52 atoms, 8 k-points, bands at 14 k-points) on 16 vCPUs (AMD EPYC), summing to 2.0 min.", "r²SCAN single point with band energies (4 atoms, 144 k-points, bands at 1 k-point): 4 s on 4 vCPUs (AMD EPYC).", "HSE06 single point with band energies (4 atoms, 144 k-points, bands at 2 k-points): 6 s on 16 vCPUs (AMD EPYC).", "HSE06 single point, 3 runs (cell with vacuum): from 2.0 min (20 atoms, 8 k-points) to 9.3 min (36 atoms, 4 k-points) on 16 vCPUs (AMD EPYC), summing to 14 min.", "Together these used 6.2 vCPU-hours.", "These runs were for 3 cuts of its faces together."]}}